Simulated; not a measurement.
{"formula": "NaLiTe", "space_group": "Pnma", "property": "phonon spectrum", "method": {"name": "harmonic phonons by finite displacements in r²SCAN+rVV10", "program": "The DFT code for the forces and phonopy 4.13 for the interpolation, with our own scripts for the force constants and sums", "known_error": "In our tests of r²SCAN on insulators without moments, the highest optical frequency at Γ, without any longitudinal shift, was typically 1.3% from the measured one (91 crystals) and the entropy at 298 K 1.2% (62), with nine in ten within about 6 and 4%, but one soft polar mode was 30% too low."}, "notes": ["The force constants are from frozen waves at 8 distinct wavevectors, on a superlattice that is at least 9 Å across.", "The LO–TO splitting is from Born charges and ε∞ found by perturbation theory with r²SCAN.", "The optical frequencies at Γ are without the shift of the longitudinal modes.", "On a superlattice under 10 Å across the displacements may be off by 5% or more, since it has few of the long waves on which they rest.", "The sums over the modes are given whether or not the crystal survives to each temperature, and leave out anharmonicity and thermal expansion.", "An instability between the calculated wavevectors could be missed, as could a weak one to a uniform strain.", "The Debye temperature is that of a Debye spectrum with the same mean frequency, and can lie far from the usual one, which rests on the sound waves.", "The dispersion's lines are in the reciprocal axes of the conventional cell, and run from Γ up to the wave that doubles the primitive cell. A point with * is interpolated, which is least sure for the lowest branches, and can make a real mode imaginary. At ζ = 0 the longitudinal modes have their shift for that direction. On a superlattice under 10 Å across, a low mode with * can be off by half or more, as one was in our test of HfVGe.", "Wavevectors q are in the reciprocal axes of the conventional cell.", "The values leave out spin–orbit coupling.", "The remaining notes are on the crystal's structure and ground state.", "The gap in r²SCAN+rVV10 is typically 20 to 30% too narrow, by our tests.", "With spin–orbit coupling a gap in r²SCAN+rVV10 is usually too narrow, so it needn't be nearer the real one than the gap without."], "values": {"has_imaginary_modes": false, "highest_frequency_cm-1": 348, "optical_frequencies_at_gamma_cm-1": [56, 64, 69, 77, 77, 85, 90, 90, 105, 122, 123, 128, 128, 132, 134, 134, 140, 144, 144, 158, 164, 252, 269, 274, 286, 293, 298, 301, 304, 313, 321, 332, 335], "highest_longitudinal_frequency_at_gamma_cm-1": 345, "frequencies_at_zone_boundary_cm-1": {"q = (1/2, 0, 0)": [40, 40, 43, 43, 63, 63, 74, 74, 75, 75, 104, 104, 124, 124, 130, 130, 132, 132, 136, 136, 145, 145, 172, 172, 273, 273, 285, 285, 296, 296, 305, 305, 310, 310, 348, 348], "q = (0, 0, 1/2)": [42, 42, 44, 44, 65, 65, 74, 74, 82, 82, 100, 100, 125, 125, 125, 125, 136, 136, 137, 137, 152, 152, 165, 165, 259, 259, 274, 274, 296, 296, 309, 309, 321, 321, 342, 342], "q = (1/2, 0, 1/2)": [53, 53, 54, 54, 63, 63, 67, 67, 87, 87, 90, 90, 127, 127, 127, 127, 135, 135, 141, 141, 144, 144, 160, 160, 265, 265, 276, 276, 297, 297, 309, 309, 325, 325, 342, 342], "q = (0, 1/2, 1/2)": [54, 54, 66, 66, 81, 81, 86, 86, 94, 94, 105, 105, 120, 120, 123, 123, 127, 127, 145, 145, 145, 145, 156, 156, 262, 262, 265, 265, 296, 296, 299, 299, 331, 331, 344, 344], "q = (1/2, 1/2, 0)": [61, 61, 61, 61, 80, 80, 80, 80, 100, 100, 100, 100, 125, 125, 125, 125, 136, 136, 136, 136, 146, 146, 146, 146, 265, 265, 265, 265, 297, 297, 297, 297, 339, 339, 339, 339], "q = (1/2, 1/2, 1/2)": [66, 66, 66, 66, 72, 72, 72, 72, 101, 101, 101, 101, 121, 121, 121, 121, 137, 137, 137, 137, 149, 149, 149, 149, 266, 266, 266, 266, 297, 297, 297, 297, 341, 341, 341, 341], "q = (0, 1/2, 0)": [67, 67, 70, 70, 73, 73, 84, 84, 94, 94, 99, 99, 123, 123, 124, 124, 134, 134, 137, 137, 149, 149, 151, 151, 262, 262, 264, 264, 297, 297, 298, 298, 332, 332, 335, 335]}, "dispersion_cm-1": {"(ζ, 0, 0)": {"ζ = 0": [0, 0, 0, 56, 64, 69, 77, 77, 85, 90, 90, 105, 123, 124, 128, 128, 132, 134, 134, 143, 144, 158, 164, 170, 269, 274, 285, 286, 293, 298, 301, 304, 313, 321, 333, 339], "ζ = 1/4*": [23, 23, 38, 53, 58, 68, 71, 74, 76, 92, 99, 103, 124, 125, 127, 130, 132, 133, 134, 142, 143, 151, 169, 171, 270, 274, 285, 286, 294, 299, 300, 307, 312, 313, 342, 344], "ζ = 1/2": [40, 40, 43, 43, 63, 63, 74, 74, 75, 75, 104, 104, 124, 124, 130, 130, 132, 132, 136, 136, 145, 145, 172, 172, 273, 273, 285, 285, 296, 296, 305, 305, 310, 310, 348, 348]}, "(0, ζ, 0)": {"ζ = 0": [0, 0, 0, 56, 64, 69, 77, 77, 85, 90, 90, 105, 122, 123, 128, 128, 132, 134, 140, 143, 144, 158, 164, 169, 252, 269, 274, 286, 293, 298, 304, 313, 321, 333, 334, 335], "ζ = 1/4*": [39, 44, 55, 69, 76, 79, 81, 83, 84, 89, 91, 101, 123, 123, 124, 126, 134, 136, 140, 140, 142, 149, 161, 164, 255, 264, 269, 272, 296, 304, 307, 309, 327, 328, 329, 335], "ζ = 1/2": [67, 67, 70, 70, 73, 73, 84, 84, 94, 94, 99, 99, 123, 123, 124, 124, 134, 134, 137, 137, 149, 149, 151, 151, 262, 262, 264, 264, 297, 297, 298, 298, 332, 332, 335, 335]}, "(0, 0, ζ)": {"ζ = 0": [0, 0, 0, 56, 64, 69, 77, 78, 85, 90, 90, 105, 122, 123, 128, 132, 134, 134, 140, 143, 144, 158, 158, 172, 252, 269, 274, 293, 296, 298, 301, 304, 313, 333, 335, 345], "ζ = 1/4*": [22, 24, 33, 59, 64, 66, 70, 77, 82, 92, 93, 104, 122, 123, 128, 130, 134, 137, 139, 140, 146, 157, 161, 170, 253, 270, 270, 283, 294, 299, 306, 310, 312, 328, 339, 345], "ζ = 1/2": [42, 42, 44, 44, 65, 65, 74, 74, 82, 82, 100, 100, 125, 125, 125, 125, 136, 136, 137, 137, 152, 152, 165, 165, 259, 259, 274, 274, 296, 296, 309, 309, 321, 321, 342, 342]}}, "density_of_states": {"bin_width_cm-1": 20, "percent_of_modes": [0, 1, 6, 13, 11, 3, 19, 11, 2, 0, 0, 0, 1, 10, 5, 7, 8, 2]}, "mean_frequency_cm-1": 171, "mean_frequency_by_element_cm-1": {"Na": 137, "Li": 293, "Te": 83}, "debye_temperature_of_the_mean_frequency_K": 328, "widest_gap_cm-1": 80, "branch_groups": [{"branches": 12, "range_cm-1": [0, 105], "kinetic_energy_percent": {"Te": 91}}, {"branches": 12, "range_cm-1": [118, 172], "kinetic_energy_percent": {"Na": 90}}, {"branches": 12, "range_cm-1": [252, 348], "kinetic_energy_percent": {"Li": 96}}], "zero_point_energy_meV_per_atom": 31.8, "vibrational_free_energy_meV_per_atom": {"50 K": 31, "100 K": 26, "200 K": 6, "298 K": -26, "600 K": -165, "1000 K": -408}, "vibrational_entropy_J_per_K_mol_atoms": {"50 K": 4.7, "100 K": 13.0, "200 K": 26.1, "298 K": 35.1, "600 K": 51.9, "1000 K": 64.5}, "isochoric_heat_capacity_J_per_K_mol_atoms": {"50 K": 8.5, "100 K": 15.7, "200 K": 21.5, "298 K": 23.2, "600 K": 24.5, "1000 K": 24.8}, "isochoric_specific_heat_at_298_K_J_per_g_K": 0.442, "mean_on_site_force_constant_N_per_m": {"Na": 27, "Li": 36, "Te": 63}, "rms_displacement_along_one_axis_at_298_K_Å": {"Na": 0.153, "Li": 0.146, "Te": 0.115}, "rms_displacement_along_one_axis_at_0_K_Å": {"Na": 0.076, "Li": 0.095, "Te": 0.043}, "rms_displacement_by_axis_at_298_K_Å": {"Na": {"a": 0.149, "b": 0.152, "c": 0.158}, "Li": {"a": 0.154, "b": 0.141, "c": 0.142}, "Te": {"a": 0.114, "b": 0.112, "c": 0.119}}}, "structure": {"cell": {"a": 7.641, "b": 4.565, "c": 8.29}, "sites": [["Na", "4c", 0.0151, 0.25, 0.1855], ["Li", "4c", 0.1428, 0.25, 0.5711], ["Te", "4c", 0.2738, 0.25, 0.8921]], "relaxed_in": "r²SCAN+rVV10", "starting_structure": "a measured one from the Crystallography Open Database"}, "ground_state": {"method": "r²SCAN+rVV10", "program": "dft", "energy_above_hull_meV_per_atom": 0, "magnetic_order": "none"}, "notes_on_the_results": {"notes": ["The zone's boundary is listed only where a wave doubles the cell. The softest mode there has 83% of its kinetic energy on Te and 14% on Na, and moves the atoms mostly along c."]}, "run_times": {"this_property": ["r²SCAN+rVV10 single point (12 atoms, 64 k-points): 16 s on 4 vCPUs (AMD EPYC).", "r²SCAN+rVV10 single point, 50 runs: from 8 s (12 atoms, 64 k-points) to 20 s (24 atoms, 32 k-points) on 16 vCPUs (AMD EPYC), summing to 11 min.", "r²SCAN DFPT permittivity and Born charges with their ground state (12 atoms, 45 k-points, further k-points of its own for the field's response): 22 s on 16 vCPUs (AMD EPYC).", "phonopy, phonon spectrum and thermal properties from given force constants (12 atoms): 3 s on 4 vCPUs (AMD EPYC).", "phonopy, phonon density of states from given force constants (12 atoms): 2 s on 4 vCPUs (AMD EPYC).", "phonopy, phonon dispersion from given force constants (12 atoms): 2 s on 4 vCPUs (AMD EPYC).", "Together these used 3.2 vCPU-hours."]}}